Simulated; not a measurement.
{"material": "amorphous Sn₅₁Ga₃₉Zn₁₀ oxide", "nominal_atomic_percent": {"Ga": 14.42, "O": 63.03, "Sn": 18.85, "Zn": 3.7}, "how_its_cells_were_made": "The learned potential PET-MAD-S 1.6 cooled 6 melts of about 98 atoms (starting temperature 3000 to 3500 K) at 66 to 230 K/ps, with its pressure corrected to DFT's, to 45% of their starting temperature, and then to 300 K in a few ps. VASP, in r²SCAN+rVV10 without spin, then relaxed each glass's atoms and volume at 0 K. Springs kept the hot anions from pairing. So fast a quench leaves more disorder than a real glass has, and the composition may really crystallise or unmix.", "cell": "Number 2 of 6. One cell's values scatter about the glass's.", "atoms_in_the_cell": {"Ga": 14, "O": 61, "Sn": 18, "Zn": 4}, "structure": {"method": "A learned potential's quench, last relaxed in r²SCAN+rVV10 by our DFT code.", "cubic_cell_side_angstrom": 10.606, "positions_angstrom": {"Ga": [[3.05, 1.56, 0.85], [8.38, 1.6, 1.33], [9.7, 10.26, 3.25], [2.98, 6.13, 2.34], [4.97, 1.82, 8.92], [5.6, 10.21, 0.18], [8.04, 2.81, 7.87], [4.79, 8.34, 2.95], [5.22, 4.39, 7.38], [8.94, 1.84, 4.79], [6.0, 4.16, 0.93], [3.22, 4.21, 10.01], [2.53, 8.96, 0.66], [5.67, 7.44, 7.2]], "O": [[1.07, 10.34, 8.93], [5.53, 1.73, 4.68], [1.48, 4.92, 9.18], [8.95, 3.99, 8.99], [4.06, 0.65, 7.51], [3.59, 10.49, 4.43], [0.73, 2.3, 8.16], [3.37, 7.87, 1.8], [7.34, 5.17, 7.22], [4.94, 6.07, 8.2], [5.11, 4.47, 5.47], [2.06, 2.92, 0.14], [4.63, 9.89, 1.79], [6.66, 5.72, 0.01], [9.06, 6.91, 5.4], [1.89, 0.11, 0.97], [6.47, 7.3, 5.52], [4.86, 3.24, 10.54], [0.76, 8.42, 0.28], [6.8, 9.96, 6.53], [10.28, 4.73, 3.94], [9.2, 8.55, 3.62], [9.34, 9.44, 6.85], [1.13, 6.61, 2.42], [6.21, 8.42, 0.13], [5.88, 9.53, 4.13], [7.22, 7.83, 8.21], [4.16, 0.77, 10.24], [9.87, 1.75, 0.08], [8.75, 1.12, 7.99], [5.4, 4.39, 2.72], [4.17, 6.76, 3.83], [1.2, 6.61, 5.23], [0.03, 4.48, 6.45], [8.3, 3.0, 6.01], [1.65, 7.82, 8.02], [4.33, 8.7, 6.85], [9.0, 7.0, 10.38], [2.5, 2.59, 5.13], [9.9, 6.56, 8.02], [9.25, 9.53, 9.6], [6.67, 0.85, 1.47], [8.33, 0.16, 4.4], [3.64, 8.76, 9.76], [6.22, 2.86, 7.97], [3.89, 1.92, 2.5], [2.58, 4.85, 6.56], [6.39, 7.29, 2.68], [9.18, 10.43, 1.54], [9.17, 2.33, 3.0], [3.82, 3.38, 8.32], [8.99, 6.36, 2.26], [10.38, 4.53, 0.86], [7.69, 4.81, 4.05], [7.69, 3.41, 1.18], [0.02, 1.45, 5.5], [6.43, 0.31, 9.28], [1.67, 10.3, 6.5], [0.87, 10.29, 3.4], [3.62, 5.65, 0.53], [2.72, 4.48, 3.33]], "Sn": [[4.97, 10.43, 5.89], [1.81, 0.66, 4.76], [1.48, 4.59, 4.89], [7.53, 7.27, 1.08], [7.8, 9.87, 8.31], [10.38, 6.95, 3.83], [8.78, 4.97, 5.77], [0.04, 10.44, 0.14], [9.05, 4.31, 2.38], [8.16, 5.97, 8.87], [2.82, 9.48, 8.04], [5.96, 5.85, 4.13], [1.14, 6.01, 7.42], [5.43, 0.61, 3.02], [8.01, 8.78, 5.32], [4.24, 3.26, 4.02], [0.2, 3.39, 9.85], [10.59, 0.54, 7.37]], "Zn": [[0.11, 6.52, 0.75], [4.7, 7.01, 10.13], [10.49, 8.21, 8.89], [2.26, 3.0, 7.29]]}}, "density": {"method": "The volume that VASP's r²SCAN+rVV10 gave after the learned potential's quench.", "known_error": "It was 4% from the measured density (root mean square) in 45 oxide glasses and dense films.", "g_per_cm3": 6.05}, "thermal_conductivity": {"method": "Calculated by the harmonic theory of Allen and Feldman, in r²SCAN+rVV10 without spin, by our plane-wave PAW DFT code. That relaxed the cell's atoms again at its volume, to 0.003 eV/Å, and found its force constants by perturbation theory, at 500 eV and Γ. They were interpolated to 4×4×4 wavevectors, with the long-ranged forces of the Born charges. A mode's diffusivity sums its couplings to the others by the heat flux, and we gave that sum's delta function a Gaussian's standard deviation of 1.1 meV, which is four spacings of the lower half of the modes. The modes have Bose–Einstein statistics, and the structure is frozen at every temperature. Anharmonicity, the long free paths of sound waves, any electrons' heat and a film's interfaces are left out.", "known_error": "It usually reads low, and it failed its check on films. For about 55 bulk oxide glasses at room temperature, it gave a median 0.8 of the measured value, and 0.65 to 1.1 for eight in ten. About a quarter of those were measured as diffusivities, which we multiplied by our own heat capacities. For 19 oxide and nitride films the median was 0.8 too, but that range was 0.5 to 1.6, and it predicted the changes between one laboratory's films no better than assuming none. In–Zn and In–Ga–Zn oxides read 0.45 to 0.75, and no oxide of Hf or Zr could be checked. Other temperatures are nearly unchecked, and the cold values can be much lower still, as Si₃N₄'s was at 100 K.", "at_300_k_w_per_m_k": 0.833, "along_x_y_and_z_at_300_k_w_per_m_k": [0.787, 0.922, 0.791], "by_temperature_w_per_m_k": {"100 K": 0.44, "150 K": 0.596, "200 K": 0.704, "250 K": 0.78, "300 K": 0.833, "400 K": 0.899, "500 K": 0.936, "600 K": 0.957}}, "dielectric_response": {"method": "Perturbation theory in r²SCAN+rVV10 by our DFT code, on a shifted 2×2×2 mesh, with the ions' part from the harmonic modes at Γ. One soft mode can dominate that part in a cell.", "known_error": "These weren't themselves checked against measurements. In 356 oxide cells both constants were a median 2% above those of a method in VASP, whose static constant erred by about 25% against measured oxides. That one was 1.6 to 1.8 times too high for five of nine films with much La or Zr, and only 0.4 to 0.6 of the four highest measured constants, those of Nb₂O₅, SrTa₂O₆, LaLuO₃ and a bismuth borate.", "electronic_dielectric_constant": 4.03, "static_dielectric_constant": 13.2, "mean_born_charges_e": {"Ga": 3.09, "O": -2.04, "Sn": 4.02, "Zn": 2.24}}, "notes_on_the_results": {"remarks": ["1 of the 6 melts showed Bragg peaks at first, and ended amorphous only when cooled again, faster."]}, "run_times": ["r²SCAN+rVV10 relaxation, perturbation theory with a field and Allen–Feldman sums in our DFT code (97 atoms): 553 s on 16 vCPUs (AMD EPYC)."]}